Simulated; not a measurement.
{"formula": "KMnF3", "space_group": "Pm-3m", "property": "relaxed structure and ground state", "method": {"name": "RPBE", "program": "dft", "in_general": "The crystal is relaxed with density functional theory in a plane-wave PAW code, using RPBE, a GGA functional, with spin. DFT starts from a learned potential's guess (PET-MAD or PET-OMat) where that lies near the starting structure, and from the starting structure too where the guess goes far. A few collinear magnetic orders are tried wherever a moment survives, and the relaxation keeps the starting symmetry unless such an order lowers it. All this is at 0 K, for perfectly ordered crystals, without zero-point energy, spin–orbit coupling, a Hubbard U or long-range dispersion forces."}, "structure": {"cell": {"a": 4.336}, "sites": [["K", "1a", 0, 0, 0], ["Mn", "1b", 0.5, 0.5, 0.5], ["F", "3c", 0, 0.5, 0.5]], "relaxed_in": "RPBE", "starting_structure": "a measured one from the Crystallography Open Database", "before_relaxation": {"space_group": "Pm-3m", "cell": {"a": 4.189}, "sites": [["K", "1a", 0, 0, 0], ["Mn", "1b", 0.5, 0.5, 0.5], ["F", "3c", 0, 0.5, 0.5]]}}, "values": {"volume_Å3_per_atom": 16.3, "density_g_per_cm3": 3.08, "formation_energy_eV_per_atom": -2.535, "band_gap_eV": 2.9, "least_direct_gap_eV": 3.02, "magnetic_order": "antiferromagnetic", "net_spin_moment_μB_per_formula_unit": 0.0, "largest_atomic_spin_moment_μB": 4.21}, "measured": ["Measured at 298 K: a = 4.189 Å (Ivanov et al., Acta Crystallographica B, 2004; COD 2102562). The relaxed volume is 10.9% larger."], "notes_on_the_results": {"notes": ["Relaxed KMnF₃: space group Pm-3m, 5 atoms in the primitive cell, 16.30 Å³ per atom, 3.08 g/cm³", "Neighbours: K has 12 F at 3.07 Å [KF₁₂ cuboctahedron]. Mn has 6 F at 2.17 Å [MnF₆ octahedron]. F has 2 Mn at 2.17 Å (180° apart) and 4 K at 3.07 Å. The shortest K–Mn distance is 3.75 Å.", "Formation energy: −2.535 eV per atom, from bcc K (space group Im-3m), α-Mn (space group I-43m, taken as ferrimagnetic, unlike the real metal) and F₂ molecules.", "Magnetism: antiferromagnetic, with no net moment. Spins are opposed in all of the Mn–Mn pairs at 4.34 Å and in none at 6.13 Å. The spins form alternating (111) layers, 2.5 Å apart. The pairs that F bridges at over 140° are Mn–F–Mn at 4.34 Å (180°), all opposed. The moments within atomic spheres, whose radii are about 0.4 of each atom's shortest bond and so grow with it, are Mn ±4.21 μB.", "This is the lowest state found from four collinear starts. On the structure relaxed from parallel spins, rougher runs with fewer k-points give the states these energies in meV per Mn, by the share of Mn–Mn pairs that are opposed: this order (all at 4.34 Å), −51; 2/3 at 4.34 Å, −35; 1/3 at 4.34 Å, −18.5; parallel, 0. With the full k-points, and relaxed only where that promised a gain, this state lies 51 meV per Mn below parallel spins. This order promised next to none, so its structure is the one to which the parallel start relaxed.", "Band gap (RPBE): 2.90 eV, indirect. The least direct gap is 3.02 eV. That is in the zone of the magnetic cell, which is twice as large as the crystal's primitive cell and folds its bands."]}, "run_times": {"this_calculation": ["RPBE single point, 9 runs (spin-polarised): from 3 s (5 atoms, 128 k-points) to 5 s (10 atoms, 6×6×6 k-mesh) on 4 vCPUs (AMD EPYC), summing to 35 s.", "RPBE relaxation (5 atoms, 128 k-points, spin-polarised, 5 steps): 5 s on 4 vCPUs (AMD EPYC).", "RPBE single point with band energies, 2 runs (10 atoms, 6×6×6 k-mesh, spin-polarised): 6 s (bands at 12 k-points) and 7 s (bands at 32 k-points) on 4 vCPUs (AMD EPYC).", "Together these used 3.5 vCPU-minutes."]}}